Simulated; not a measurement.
{"title": "Diffusion of Na through IrAl, by Al vacancies", "series": ["Guests in IrAl, on the Al site", "Na in intermetallic compounds, on a host atom's site"], "method": "Plane-wave PAW DFT in our DFT code, in a neutral periodic cell of the ideal crystal, of fixed size, at 0 K, with no zero-point energy or spin–orbit coupling. The learned potential PET-OMat-S 1.0 proposed starting structures, and gives none of the values. r²SCAN relaxed them with quicker settings: a 2×2×2 k-mesh, a smearing of 0.2 eV, coarser grids, larger cores for a host's late metals, and plane waves that fade out around 390 eV. r²SCAN's energies are single points at those structures, on a 5×5×5 mesh (interpolated from a coarser one) with that cutoff at 570 eV and a search for lower electronic and magnetic states, and are extrapolated from a smearing of 0.1 eV to none. PBEsol, RPBE and optB86b-vdW gave single points on the coarse mesh, with spin only where r²SCAN has moments and with those structures stretched to each one's own lattice, and take r²SCAN's correction for the mesh.", "search": "The potential found 10 forms and tried 64 paths between them. r²SCAN then made 10 relaxations, screened the saddles that could matter by single points, and made 2 climbing-image elastic bands, from bent starts. No saddle's vibrations were calculated. The search allows one vacancy, within 5.4 Å of the guest, and at most one host atom on a wrong site, so it leaves out clusters of vacancies. This is diffusion through the perfect lattice, while in a real film grain boundaries are often much faster.", "definitions": "The migration barrier is the highest saddle of the lowest path found on which the guest can travel without end, over the defect's lowest form. The pair has to travel as a whole, so the vacancy must also get round the guest, or leave it and come back. A binding energy is positive where the two attract. The activation energies are the highest saddle over the lone guest on its site, with and without the cost of making the vacancy, and hold at low temperature while few guests are paired. But where a vacancy costs less than the binding energy, most guests on these sites are paired in equilibrium, so the one with equilibrium vacancies counts from the pair, and equals the migration barrier. Clusters aren't allowed for. A guest that prefers another sort of site has to pay that difference too. A removed host atom joins its own pure element (face-centred cubic Ir; face-centred cubic Al), so energies for different sites aren't for one equilibrium. A relaxation volume is by how much the defect would swell a free crystal, and directions are on the conventional cell's three axes.", "known_errors": "Against measurements, the main method's activation energies with equilibrium vacancies, taken at a pure element's chemical potential or midway between the two and not at these records' narrower limits, were 51% off on average (2.25 eV, and at worst 101% too high, for Mo in MoSi₂) for 10 cases in TiC, ZrC, NbC, NiAl, MoSi₂, TiSi₂, CoSi₂ and TiN, and 9 were too high. That misses our mark for the values. The other functionals erred alike. The cell's size and the search's limits explain a part. The rest, which wasn't tested, is probably that real samples are off stoichiometry, and diffuse by clusters of defects or along boundaries. So diffusion in a real film may be many decades faster. The barrier wasn't checked apart from the other terms. In tests, a final mesh 1.6 times as dense moved 9 barriers by 0.01 eV on average (0.4% of their size, and 0.03 eV at most), and 21 vacancies' formation energies by 0.03 eV on average (1.4% of their size, and 0.13 eV at most). Cells of twice the size moved 14 barriers by 0.09 eV on average (3.0% of their size, and 0.39 eV at most), and 12 vacancies' formation energies by 0.07 eV on average (2.3% of their size, and 0.29 eV at most). VASP in our DFT code's place moved 7 barriers by 0.01 eV on average (0.3% of their size, and 0.02 eV at most), and 4 vacancies' formation energies by 0.01 eV on average (0.3% of their size, and 0.02 eV at most). The search can miss a lower path or form. Of 53 routes that a test searched again, twice as hard and with other potentials, 4 ended with a saddle or a resting form over 0.1 eV lower, and 2 with one that much higher, by up to 23% of the barrier. Binding energies are less sure in proportion. The denser mesh moved 7 of them by 0.03 eV on average (9% of their size, and 0.06 eV at most), and the larger cells moved 10 by 0.04 eV (10%, and 0.14 eV at most).", "doubts": ["Some of these results are doubtful; see the notes after them."], "host": {"name": "IrAl", "structure": "CsCl type", "space_group": "Pm-3m (221)", "r²SCAN lattice constants, Å": [2.994, 2.994, 2.994], "r²SCAN bulk modulus, GPa": 250, "supercell": "108 sites, at least 12.7 Å from their images", "formation energy, eV per atom": {"r²SCAN": -1.04, "PBEsol": -0.93, "RPBE": -0.92, "optB86b-vdW": -0.93}, "r²SCAN mean Bader charges, e": {"Ir": -2.33, "Al": 2.33}}, "values": {"migration barrier, eV": {"r²SCAN": 2.51, "PBEsol": 2.44, "RPBE": 2.18, "optB86b-vdW": 2.28}, "vacancy's formation energy, eV": {"against pure Al": {"r²SCAN": 1.37, "PBEsol": 1.52, "RPBE": 1.24, "optB86b-vdW": 1.32}}, "binding energy of the lowest pair, eV": {"r²SCAN": -0.34, "PBEsol": -0.29, "RPBE": -0.28, "optB86b-vdW": -0.29}, "activation energy at a fixed concentration of vacancies, eV": {"r²SCAN": 2.85, "PBEsol": 2.73, "RPBE": 2.47, "optB86b-vdW": 2.56}, "r²SCAN binding energy of a pair 5.19 Å apart, eV": -0.34, "the path's highest hop that moves the guest": {"in which": "the guest moves 2.87 Å", "its top over the lowest pair, eV": {"r²SCAN": 2.43, "PBEsol": 2.34, "RPBE": 2.12, "optB86b-vdW": 2.28}}, "directions": "That barrier is for travel in all three dimensions.", "agreement": "r²SCAN, PBEsol, RPBE and optB86b-vdW put the migration barrier from 2.18 to 2.51 eV, a spread of 13% of r²SCAN's value."}, "rates": {"about": "Each is log₁₀ of a rate in s⁻¹, as ν exp(−E/kT) with that functional's energy. ν is 7.4 THz, the frequency in a sine-shaped well of the limiting hop's r²SCAN height, length and mass. That leaves out the entropy and the number of equivalent hops, which can add two or more decades, and an error of 0.1 eV is 0.75 decades at 400 °C.", "one pair's passages over the highest saddle": {"100 °C": {"r²SCAN": -21.0, "PBEsol": -20.1, "RPBE": -16.6, "optB86b-vdW": -17.9}, "400 °C": {"r²SCAN": -5.9, "PBEsol": -5.4, "RPBE": -3.5, "optB86b-vdW": -4.2}, "800 °C": {"r²SCAN": 1.1, "PBEsol": 1.4, "RPBE": 2.6, "optB86b-vdW": 2.2}}}, "the lowest form, in r²SCAN": {"form": "The guest is on a site of Al, 0.01 Å from its centre. Empty site: Al (5.2 Å from the guest).", "guest's nearest atoms' distances, Å": {"Ir": [2.67, 2.67, 2.67, 2.67, 2.67, 2.67, 2.67, 2.68], "Al": [2.95, 2.95, 2.95, 2.97, 2.97, 2.97]}, "guest's Bader charge, e": 0.76, "guest's Bader volume, Å³": 5.8, "guest's moment, μB": 0.0, "relaxation volume, Å³": -5.4, "atoms around the guest (x y z from it, Å)": "Ir -1.54 -1.55 1.54; Ir 1.55 1.54 1.54; Ir -1.54 1.54 -1.55; Ir -1.54 1.54 1.54; Ir -1.53 -1.55 -1.55; Ir 1.55 -1.55 1.54; Ir 1.55 1.53 -1.55; Ir 1.55 -1.55 -1.55; Al -0.01 2.95 0.01; Al -2.95 0.01 0.01; Al -0.01 0.01 2.95; Al 0.01 -2.97 -0.01; Al 0.01 -0.01 -2.97; Al 2.97 -0.01 -0.01"}, "the highest saddle, in r²SCAN": {"on a hop in which": "an atom of Al moves 2.86 Å", "that atom's nearest atoms' distances, Å": {"Ir": [2.3, 2.3, 2.32, 2.32]}, "guest's nearest atoms' distances, Å": {"Ir": [2.65, 2.65, 2.66, 2.66, 2.7, 2.7, 2.71, 2.71], "Al": [2.95, 2.96, 2.99, 2.99, 3.02, 3.25]}, "guest's Bader charge, e": 0.76, "guest's Bader volume, Å³": 6.0, "guest's moment, μB": 0.0, "relaxation volume, Å³": 2.9, "atoms around the guest (x y z from it, Å)": "Ir 1.46 1.56 -1.56; Ir 1.46 -1.56 -1.56; Ir 1.34 1.71 1.53; Ir 1.34 -1.71 1.53; Ir -1.61 -1.54 1.53; Ir -1.61 1.54 1.53; Ir -1.61 1.53 -1.55; Ir -1.61 -1.53 -1.55; Al -0.04 0.00 -2.95; Al -0.01 0.00 2.96; Al -0.09 -2.99 -0.05; Al -0.09 2.99 -0.05; Al -3.02 0.00 -0.01; Al 2.87 0.00 1.53"}, "path": {"about": "Energies here are r²SCAN's with the quicker settings, over form A, which is the lowest with the final ones. These hops can be repeated without end, and each round advances the guest by 2.12 Å along [1 0 -1] on average.", "forms": {"A": {"energy, eV": 0.0, "form": "The guest is on a site of Al, 0.01 Å from its centre. Empty site: Al (5.2 Å from the guest)."}, "B": {"energy, eV": 0.01, "form": "The guest is on a site of Al, 0.01 Å from its centre. Empty site: Al (4.2 Å from the guest)."}, "C": {"energy, eV": 0.3, "form": "The guest is on a site of Al, 0.06 Å from its centre. Empty site: Al (2.9 Å from the guest)."}}, "hops": [{"from": "B", "to": "C", "in which": "an atom of Al moves 2.86 Å", "top, eV": 2.48}, {"from": "C", "to": "C", "in which": "the guest moves 2.87 Å", "top, eV": 2.4}, {"from": "C", "to": "B", "in which": "an atom of Al moves 2.86 Å", "top, eV": 2.48}]}, "notes_on_the_results": {"doubts": ["In r²SCAN this ideal crystal would gain by forming vacancies at any chemical potentials, so a real one probably differs from it, and nothing is given for an equilibrium.", "In r²SCAN the guest and a vacancy on the Al sites still repel by 0.34 eV when 5.19 Å apart. If that comes from the cell's size, that site's solution, binding and activation energies are off by up to as much.", "A host atom's hop limits the path, and atoms can take wrong sites well under its top. Cycles with two host atoms on wrong sites weren't tried, so the barrier is an upper bound."]}, "run_times": ["r²SCAN relaxation of the perfect supercell, in our DFT code (108 atoms): 48 s on 16 vCPUs (AMD EPYC).", "r²SCAN single points at the full cutoff, on the fine mesh with a search for lower electronic states, and on the coarse mesh, in our DFT code, 6 runs (107 to 108 atoms): 36 to 49 s each on one H100.", "single points in PBEsol, RPBE, optB86b-vdW, in our DFT code, 4 runs (107 to 108 atoms): 11 to 21 s each on one H100.", "relaxations of a reference crystal or molecule in each functional, in our DFT code, 8 runs (1 to 2 atoms): 6 to 22 s each on 8 vCPUs (AMD EPYC).", "a search for forms and paths with the learned potential PET-OMat-S 1.0, which only proposes structures (107 atoms): 428 s on 8 vCPUs (AMD EPYC).", "a stretch of the search for the lowest path, which is many r²SCAN relaxations and elastic bands, in our DFT code (107 atoms): 44 s on one H100.", "a search for single sites' forms with the learned potential PET-OMat-S 1.0, which only proposes structures, 2 runs (107 to 108 atoms): 53 to 178 s each on 4 vCPUs (AMD EPYC, Intel Xeon).", "r²SCAN relaxations of one site, in our DFT code, 2 runs (107 to 108 atoms): 53 to 69 s each on 8 vCPUs (AMD EPYC, AMD EPYC 9755)."]}